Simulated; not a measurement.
{"formula": "ErP", "space_group": "Fm-3m", "property": "phonon-limited electrical resistivity", "method": {"name": "Harmonic phonons and their coupling to the electrons by linear response in r²SCAN, without spin–orbit coupling, and then the Boltzmann equation, whose result our own script scales to the converged plasma energy", "program": "our DFT code", "known_error": "In our tests it gave 0.35 to 1.6 times the measured resistivities of 37 compounds, and typically 0.85 times, but no crystal in those tests has 4f moments."}, "notes": ["The mesh of phonons stands for a supercell 16 Å wide. The electrons' smearing of 0.4 eV, with which the phonons were calculated, can hide a weak charge-density wave. For the sums over the Fermi surface, the phonons and their coupling were interpolated onto a much denser mesh.", "The wire is a square one along an edge of the cubic cell, whose walls scatter every electron diffusely. Wires in other directions may differ: in our two tests on cubic metals, they gave up to 7% more in NiAl, and about twice as much in ReO₃.", "The mean free path isn't scaled to the converged plasma energy, and its convergence with the mesh for the Fermi surface wasn't checked. With an eighth of the points on the mesh for the Fermi surface, the resistivity comes out within 1%, and the wire's differs by under 1%. The full mesh's density of states is within 3% of the converged one. The phonons' own mesh wasn't refined.", "The 4f moments of Er, which would scatter the carriers too, are left out.", "In our tests on 20 superconductors, λ in r²SCAN was typically 1.5 times the value inferred from experiment.", "The remaining notes are on the crystal's structure and ground state.", "Er is calculated as trivalent, with its 4f electrons held in the core, so their moment and levels are left out. Its PAW file is pslibrary's, regenerated with an added f projector that was set by agreement with VASP."], "values": {"resistivity_300K_microohm_cm": 29, "resistivity_rise_300K_percent_per_K": 0.41, "resistivity_77K_microohm_cm": 2.2, "resistivity_of_8nm_wire_along_best_of_three_axes_300K_microohm_cm": 100, "current_weighted_mean_free_path_300K_nm": 29, "drude_lifetime_300K_fs": 42, "electronic_thermal_conductivity_by_wiedemann_franz_300K_W_per_m_K": 26, "plasma_energy_eV": 2.0, "root_mean_square_fermi_speed_1e6_m_per_s": 0.66, "states_of_both_spins_at_fermi_level_per_eV_per_atom": 0.08, "electron_phonon_coupling_lambda": 0.1, "transport_electron_phonon_coupling": 0.11, "phonon_energy_below_which_half_of_the_transport_coupling_lies_meV": 31, "phonon_energy_below_which_half_of_the_resistivity_at_77K_lies_meV": 30}, "measured": ["Measured on ErP (Fm-3m): resistivity 150 μΩ cm (298 K, epitaxial film)."], "structure": {"cell": {"a": 5.605}, "sites": [["Er", "4a", 0, 0, 0], ["P", "4b", 0.5, 0.5, 0.5]], "relaxed_in": "r²SCAN", "starting_structure": "a calculated one from the Materials Project"}, "ground_state": {"method": "r²SCAN", "program": "our DFT code", "energy_above_hull_meV_per_atom": 0, "magnetic_order_without_4f_moments": "none"}, "notes_on_the_results": {"notes": ["In μΩ cm, the resistivity is 1207 times the transport coupling, λ_tr, over the square of the plasma energy in eV, times 0.89 for how fully 300 K excites the phonons, and times 0.98 for the rest: the current favours the states that scatter least, and the bands change within kT of the Fermi level. The rise with temperature and the value at 77 K are by Ziman's formula, which at 77 K lay 10 to 80% above the full Boltzmann equation in our tests."]}, "run_times": {"this_property": ["Our DFT code, r²SCAN single point (2 atoms, 6×6×6 k-mesh): 4 s on 4 vCPUs (Intel Xeon).", "Our DFT code, r²SCAN relaxation, 2 runs (2 atoms): 4 s (13×13×13 k-mesh, 3 steps) and 8 s (17×17×17 k-mesh, 2 steps) on 4 vCPUs.", "Our DFT code, r²SCAN DFPT electron–phonon coupling with its ground state, Boltzmann resistivity and Eliashberg equations (2 atoms, 12×12×12 k-mesh, 4×4×4 q-mesh, 30×30×30 fine k- and q-mesh): 3.0 min on 16 vCPUs (Intel Xeon).", "Together these used 50 vCPU-minutes."]}}